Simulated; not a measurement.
{"fragment": "ScCp2Cl", "formula": "ScC10H10Cl", "covered_by": "C2H5*, 11 in the cell, or 5.4 a nm²", "abbreviations": {"Cp": "cyclopentadienyl, C5H5"}, "face": "Al₃Sc(111)", "about": "Part of a network of reactions for the thermal atomic layer deposition of Al3Sc on itself. The slab was cut from the crystal at rev-vdW-DF2's lattice (a = 4.094 Å), and is 7.3 Å thick, with its lowest 50% of atoms held and Al and Sc outermost. In rev-vdW-DF2 it had the lowest surface energy of 9 endings of 5 low-index faces that aren't polar, each in its smallest cell, at chemical potentials midway between those of the film's equilibria with its two neighbouring solids. In rev-vdW-DF2's tests of this slab with Cl, CO and an adatom, a finer k-mesh than the energies' moved an energy of adsorption by up to 0.03 eV (2.3%), a wider cell (where the site was the same) by 0.04 eV (2.8%), and more held layers by 0.11 eV (7.6%), where the percentages are of those energies' mean size.", "method": "Plane-wave PAW DFT in our DFT code. rev-vdW-DF2 made the structures and vibrations, from starts that learned potentials proposed, and r²SCAN+rVV10, optB88-vdW and RPBE are single points on those structures. optB88-vdW is close kin to rev-vdW-DF2, so their agreement shows little. RPBE has no dispersion, so it binds large fragments too weakly, to the slab and to each other. A star marks what is adsorbed. Energies are electronic, with no zero-point energy unless they say so. PET-MAD ran with D3 dispersion. The slab is Al84Sc28, with its lowest 56 atoms held, in a cell of 2.03 nm² by 30 Å, with a dipole correction. Its k-mesh is 2×2 shifted for structures and 2×2 shifted for energies, which are extrapolated from a Gaussian smearing of 0.2 eV. Each energy had a search for lower electronic states. rev-vdW-DF2's also tested for a magnet, and the other methods have spin only where it found one. In a bond or a structure the slab's atoms are marked (s) and the layer's (l), and z is from the slab's highest atom under the layer alone. Atoms count as bonded within 1.22 times the sum of their covalent radii plus 0.1 Å, and hollows of different stacking aren't told apart. Wavenumbers are with the slab held still, so by the reduced mass the stretch of a bond to one of its atoms is too low, by up to about half where that atom is much the lighter. The layer is held still too, so the stretch of a heavy atom's bond to one of its light atoms can be several times too low. The layer's copies are spectators, and whatever the equation names is added to them. Every structure has that same count, which stay whole on the slab but are arranged anew, and its energy is taken against the layer alone, as its own search arranged it, which needn't be the lowest way. What is added can squeeze the spectators into the rest of a small cell, which can cost more than on a wide face at this coverage. Only a metal atom that is added, bare or in a complex, may bond to spectators, and not if one of its ligands is their like. Any other bond to one counts as another species, and so as another step. Whether such a layer would form, or last at a process's temperature, isn't tested here.", "the_layer_alone_in_rev-vdW-DF2": {"copies_by_their_bonds": {"C to 1 Al and 1 Sc; H to 1 Sc": 3, "C to 1 Al and 1 Sc; C to 1 Sc; H to 1 Sc": 3, "C to 1 Al and 1 Sc": 3, "C to 1 Al": 2}}, "known_errors": ["Against 9 binding energies of H, O and small molecules on Ru, Rh and Ir, derived from measurements, the mean absolute error was 0.33 eV (29% of the mean size) in rev-vdW-DF2, 0.49 (43%) in r²SCAN+rVV10, 0.33 (29%) in optB88-vdW and 0.29 (25%) in RPBE. In rev-vdW-DF2, all of them were too strong. RPBE's error is mostly that of NH₃ and two alkanes, which it binds too weakly or not at all. In rev-vdW-DF2, 7 differences between them of over 0.2 eV (0.61 on average) were 25% off, and 100% had the right sign. So rev-vdW-DF2 missed our pass mark (0.2 eV and 25%, with differences under 50% off and 85% right in sign). Trends between faces are barely tested. No measured case had a halogen, a precursor or a large ligand, or was on Mo or a compound.", "In all 26 whole reactions that were checked against tabulated enthalpies (of metal halides, carbonyls and RuO₄), all four methods put the way from the gaseous precursor to the film too far uphill, by a mean 1.6 to 1.9 eV a molecule (47% to 57% of the mean size). Their spread doesn't show this error, and how it's shared among the steps is unknown.", "That check is of clean faces. Among spectators only two values were checked, water's binding among O on Ru and CO's barrier to burning among O on Rh (with 0.44 of a layer, against the measured 0.5), and the mean absolute error was 0.18 eV (20% of the mean size) in rev-vdW-DF2, 0.33 (37%) in r²SCAN+rVV10, 0.18 (21%) in optB88-vdW and 0.27 (30%) in RPBE. These are too few for a pass.", "A lower arrangement may exist. A fragment that is no step's reactant has seldom had such a start.", "Of 161 random states and tops on covered faces, a search twice as long from another seed found one lower by over 0.1 eV for 29 (18%), by 1.12 eV at most, and only a higher one for 25. It found one for 1 of the 2 that had none.", "In 14 random cases with no spin in the narrower cells, VASP's r²SCAN+rVV10 gave the saddles' heights over their two ends within 0.008 eV of this program's on average (1.0% of their mean size), and 0.04 eV at worst."], "search": "The learned potential PET-MAD relaxed 56 starts, and then 32 changes to the lowest. The starts brought the free molecule down onto the layer or into a hole in it, or took its poses from the clean face, so a lower form may lie behind a barrier. Another learned potential relaxed the lowest again. DFT relaxed 4 of the proposed structures.", "reaction": "ScCp2Cl(g) → ScCp2Cl*", "its_energy_eV": {"covered": {"rev-vdW-DF2": -0.71, "r²SCAN+rVV10": -0.77, "optB88-vdW": -0.93, "RPBE": 0.48, "range": "1.41 eV, 195% of their mean size (0.22 eV without RPBE)", "signs": "differ, but only by RPBE's"}, "clean": {"rev-vdW-DF2": -1.4, "r²SCAN+rVV10": -1.41, "optB88-vdW": -1.51, "RPBE": -0.16}}, "rise_from_the_clean_face_eV": {"rev-vdW-DF2": 0.69, "r²SCAN+rVV10": 0.64, "optB88-vdW": 0.59, "RPBE": 0.64, "range": "0.10 eV, 16% of their mean size (0.10 eV without RPBE)", "signs": "agree"}, "in_rev-vdW-DF2": {"bonded": "it lies clear of the slab", "bonded_on_the_clean_face": "Cl to 1 Sc", "bonds_to_the_slab_Å": "none, and the nearest contact is 4.26 Å", "own_bonds_Å": {"Sc1–C2": 2.49, "Sc1–C4": 2.5, "C2–C4": 1.42, "Sc1–C6": 2.49, "C4–C6": 1.41, "Sc1–C8": 2.46, "C6–C8": 1.42, "Sc1–C10": 2.48, "C2–C10": 1.42, "C8–C10": 1.42, "Sc1–C12": 2.5, "Sc1–C14": 2.5, "C12–C14": 1.41, "Sc1–C16": 2.48, "C14–C16": 1.42, "Sc1–C18": 2.48, "C16–C18": 1.42, "Sc1–C20": 2.47, "C12–C20": 1.42, "C18–C20": 1.42, "Sc1–Cl22": 2.41}, "bader_charge_e": -0.02, "bader_charges_e": {"Sc1": 1.73, "C2": -0.14, "C4": -0.15, "C6": -0.14, "C8": -0.16, "C10": -0.12, "C12": -0.12, "C14": -0.15, "C16": -0.16, "C18": -0.14, "C20": -0.15, "Cl22": -0.7}, "work_function_eV": {"the_layer_alone": 3.36, "with_it": 3.58}, "wavenumbers_cm-1": "28 35 36 54 61 76 81 84 134 142 148 231 241 254 261 307 365 385 603 604 606 608 768 774 776 780 789 791 833 833 834 835 877 879 882 884 1006 1008 1010 1013 1052 1052 1055 1057 1126 1127 1248 1250 1356 1358 1362 1364 1427 1428 1432 1434 3116 3121 3124 3126 3132 3140 3140 3145 3154 3155", "to_the_nearest_spectators_Å": ["H15–H(l) 2.33", "H15–H(l) 2.39", "H17–H(l) 2.42"], "structure_Å": "Sc1 0.00 0.00 5.36; C2 -0.92 2.29 5.05; H3 -0.42 2.96 4.35; C4 -1.99 1.40 4.76; H5 -2.48 1.29 3.79; C6 -2.32 0.70 5.94; H7 -3.09 -0.06 6.04; C8 -1.46 1.16 6.97; H9 -1.46 0.82 8.01; C10 -0.61 2.15 6.43; H11 0.19 2.68 6.95; C12 1.29 -2.12 5.60; H13 2.36 -2.08 5.43; C14 0.29 -2.37 4.63; H15 0.46 -2.59 3.58; C16 -0.98 -2.28 5.27; H17 -1.94 -2.43 4.79; C18 -0.76 -1.99 6.64; H19 -1.52 -1.86 7.40; C20 0.64 -1.87 6.84; H21 1.14 -1.63 7.78; Cl22 2.22 0.95 5.34; H(l) -1.03 -3.34 1.96; H(l) 2.55 -3.66 3.12; H(l) -3.51 -1.10 3.52"}, "notes": ["ScCp2Cl* is bound differently on the clean face (Cl to 1 Sc), so the two faces' values are of unlike states."], "run_times": ["a search for a fragment's layers with the learned potential PET-MAD (287 atoms): 15,660 s on 16 vCPUs (Intel Xeon).", "anneals by molecular dynamics, and relaxations with a learned potential, and not DFT (189 atoms): 122 s on one shared H100.", "relaxations with a learned potential, and not DFT, 2 runs (189 to 211 atoms): 2 to 5 s each on one shared H100.", "rev-vdW-DF2 relaxation of a slab in our DFT code, 8 runs (189 to 211 atoms): 220 to 3,676 s each on 16 vCPUs (AMD EPYC, Intel Xeon).", "rev-vdW-DF2 single point on a slab in our DFT code, with a search for lower electronic states, 4 runs (189 to 211 atoms): 85 to 300 s each on 16 vCPUs (AMD EPYC, Intel Xeon).", "a search for a fragment's poses with the learned potential PET-MAD (134 atoms): 1,449 s on 16 vCPUs (Intel Xeon).", "a search for a fragment's poses among spectators with the learned potential PET-MAD (211 atoms): 1,272 s on 16 vCPUs (AMD EPYC).", "r²SCAN+rVV10 single point on a slab in our DFT code, with a search for lower electronic states, 2 runs (189 to 211 atoms): 183 to 310 s each on 16 vCPUs (AMD EPYC, Intel Xeon).", "optB88-vdW single point on a slab in our DFT code, with a search for lower electronic states, 2 runs (189 to 211 atoms): 72 to 189 s each on 16 vCPUs (AMD EPYC, Intel Xeon).", "RPBE single point on a slab in our DFT code, with a search for lower electronic states, 2 runs (189 to 211 atoms): 37 to 69 s each on 16 vCPUs (AMD EPYC, Intel Xeon).", "rev-vdW-DF2 force constants of an adsorbate by finite differences in our DFT code, 4 runs (211 atoms): 923 to 2,911 s each on 16 vCPUs (AMD EPYC, Intel Xeon)."]}